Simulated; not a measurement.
{"formula": "BiAuSeS", "space_group": "R3m", "property": "band gap", "method": {"name": "HSE06, without phonons or spin–orbit coupling, but for the values that name the coupling", "program": "dft", "known_error": "In our tests on 56 compounds of Tl, Pb or Bi, HSE06 without spin–orbit coupling missed the measured gap by 0.5 eV on average, and was usually too wide."}, "notes": ["HSE06's band edges were sought on its k-mesh, at points where the ground state's bands lie at or near their edges, and where its own levels pointed to a narrower gap. So a place that symmetry doesn't fix is usually taken from those bands, and is only rough.", "The change that spin–orbit coupling makes to the gap is from HSE06 made self-consistent with it.", "The gap with the coupling is the one to compare with measurement.", "In our tests on 16 gaps under 4 eV, HSE06 with the coupling was 0.2 eV narrower than measured on average, and it can be 1 eV narrower in an ionic crystal.", "Coordinates of k are in the reciprocal axes of the conventional cell."], "structure": {"cell": {"a": 4.242, "c": 22.924}, "sites": [["Bi", "3a", 0, 0, 0], ["Au", "3a", 0, 0, 0.4933], ["Se", "3a", 0, 0, 0.5974], ["S", "3a", 0, 0, 0.3946]], "relaxed_in": "r²SCAN+rVV10", "starting_structure": "a calculated one from the Alexandria database"}, "values": {"band_gap_eV": 1.34, "gap_type": "indirect", "valence_top_at": "near k = (0.27, 0.27, 1.5)", "conduction_bottom_at": "Γ", "least_direct_gap_eV": 2.14, "least_direct_gap_at": "Γ", "band_gap_with_spin_orbit_eV": 0.71, "least_direct_gap_with_spin_orbit_eV": 1.38}, "ground_state": {"method": "r²SCAN+rVV10", "program": "dft", "energy_above_hull_meV_per_atom": 126, "band_gap_eV": 0.95, "band_gap_with_spin_orbit_eV": 0.37, "magnetic_order": "none"}, "run_times": {"this_property": ["HSE06 single point with band energies, 2 runs (4 atoms): 11 s (32 k-points, bands at 1 k-point) and 27 s (196 k-points, bands at 4 k-points) on 16 vCPUs (AMD EPYC).", "HSE06+SOC single point with band energies (4 atoms, 32 k-points, bands at 1 k-point): 58 s on 16 vCPUs (AMD EPYC).", "Together these used 26 vCPU-minutes."]}}